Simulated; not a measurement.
{"title": "CCl₄ breaking its C–Cl bond, on bare Ru(10-10)", "sort": "an etchant's dissociation", "process": "chemical etching, by neutral molecules or atoms in a vacuum, with no ions, light or solvent", "equation": "the surface + CCl₄(g) → CCl (on 3 Ru) + 3 Cl (each on 2 Ru)", "notation": "A star marks an atom that is bound to the rest of the solid, a dot a dangling bond, and (g) one molecule or atom in the gas.", "surface": "bare Ru(10-10).", "molecules": ["CCl₄, carbon tetrachloride"], "series": [{"series": "A molecule breaks one of its bonds on a bare surface (the surface: bare Ru(10-10))", "what_changes": "the etchant", "here": "CCl₄"}, {"series": "A molecule breaks one of its bonds on a bare surface (the etchant: CCl₄)", "what_changes": "the surface and its site", "here": "bare Ru(10-10)"}], "method": {"slab": "The slab was cut from the bulk crystal, with 8 atomic layers. The lowest 4 are held at the bulk's places. For this record DFT relaxed all but the 32 held atoms of the slab's 64 (Ru₆₄), in a periodic cell of 10.79 by 10.07 Å at 122° (0.92 nm²) that is 27.5 Å high.", "dft": "Plane-wave PAW DFT, with a cutoff of 510 eV (around which the plane waves fade out), a 3×3 mesh of k-points centred on Γ, Gaussian smearing of 0.2 eV and a dipole correction. Each gas is one molecule in a box, at the same cutoff. Structures were converged on r²SCAN+rVV10's own forces, to 0.03 eV/Å unless a doubt says otherwise, by our optimiser, in which a learned potential only chooses the next point. Each energy is then a single point with a search for lower electronic states, magnetic ones included. The values in rev-vdW-DF2 and RPBE are such single points on r²SCAN+rVV10's structures, and not those methods' own minima or saddles. RPBE has no dispersion term, so can put a state that dispersion binds, as it does a large adsorbed molecule, far too high.", "search": "Paths were searched with the potential PET-MAD (PET-MAD-S 1.6, learned from r²SCAN without spin), with D3(BJ) added. From 6 choices of reacting atoms it relaxed 112 poses with the bonds half made, tried to climb from 22 of them to saddles, and drove the bonds from 10 other starts, and found 12 paths, repeats included. The choices were of these sorts: with only Cl drawn to Ru; with Cl drawn to Ru and C to Ru. One of the lowest paths was then tried in DFT. A lower path, or another reaction altogether, may exist. Any barrier between the gas and the path's start wasn't searched for in DFT. Beside those counts, a second search from 36 new starts, with another learned potential, offered DFT one further path. The lowest product was sought from poses of the whole gas, and then by 1110 relaxations in another learned potential, with the fragments set down at random sites or as in like cases' products. DFT relaxed 13 of the forms that those searches gave. The times that are listed leave out those searches' runs on the potentials.", "zero_point_terms": "They are harmonic, from the vibrations of 6 atoms at and around the reacting bonds, with all the others held.", "warnings": "The optimiser's points go through the program's interface for dynamics, which can warn of a trajectory's energy whenever the search jumps to an unrelated structure. A real change of electronic state at a given structure shows against its single point, and is then listed as a doubt."}, "known_errors": ["This sort of step hasn't been checked against measurements. Where 17 saddles from the same search were set against experiments, mostly for small molecules on silicon and metals, r²SCAN+rVV10's energy from the gas was off by 0.38 eV on average (70% of their mean size), and too low in 16. In a related check of 14 measured bonds of H, O, Cl and I atoms to metals, r²SCAN+rVV10 overbound by a mean 12% (28% in the four with a halogen), where RPBE erred by 5%.", "In a random 44 steps with a whole barrier, a harder search from another seed moved that by a mean 0.04 eV (3%), and lowered no highest saddle by over 0.05 eV, but in two it found only a barrier 0.3 or 0.5 eV (5 or 48%) higher. Of eight with a partial or stray path, it lowered one by 1.05 eV (75% of those barriers' mean). Of 11 with no barrier, it gave a saddle in one. ", "Energies are electronic ones, extrapolated to no smearing, with no zero-point, thermal or entropy terms and no spin–orbit coupling. They hold for this slab and coverage, and the slab's size wasn't varied for this case."], "doubts": ["Some of these results are doubtful; see the notes after them."], "reacting_bonds": {"mechanism_searched": "One C–Cl bond parts. The halves were drawn towards open atoms of the surface, but are free to end anywhere, or to part further.", "site_and_mechanism": "with only Cl drawn to Ru", "bonds_to_break": ["Cl66–C65"], "pairs_that_the_search_drew_together": ["Ru57–Cl66"]}, "outcome": "No barrier was found along this path. DFT followed it downhill to the reacted state. It starts 0.25 eV below the reactants apart, with the gas's nearest atom 3.8 Å from one of the surface's. The gas can also stay whole, as the adsorbed complex, and the barrier from that is unknown. The lowest product found with just one bond parted gives -2.71 eV in r²SCAN+rVV10, but has a poor site or pose, and from a better one its fragments parted further as DFT relaxed them. DFT also met a product that has parted less than the one given, CCl₂ + 2 Cl, for a reaction energy of -6.16 eV in r²SCAN+rVV10.", "values": [{"quantity": "barrier from the path's start to its end", "definition": "No saddle was found, in r²SCAN+rVV10. The other methods didn't test that.", "eV": {"r²SCAN+rVV10": 0.0}}, {"quantity": "adsorption energy", "definition": "The energy of the adsorbed complex less that of the reactants apart. It's negative where the gas binds, before it reacts. Only places near the reacting sites were searched.", "eV": {"r²SCAN+rVV10": -1.54, "rev-vdW-DF2": -1.37, "RPBE": -0.25}, "agreement": "The slab's 2 methods with dispersion agree on the sign, and span 0.17 eV, or 11% of r²SCAN+rVV10's value. RPBE, without dispersion, has the same sign as r²SCAN+rVV10.", "zero_point_term_to_add_eV": {"r²SCAN+rVV10": -0.02}}, {"quantity": "reaction energy", "definition": "The energy of the path's end less that of the reactants apart. It's negative where the step releases energy. The product is the minimum in which this path ends, and may not be the lowest.", "eV": {"r²SCAN+rVV10": -8.61, "rev-vdW-DF2": -7.99, "RPBE": -6.42}, "agreement": "The slab's 2 methods with dispersion agree on the sign, and span 0.62 eV, or 7% of r²SCAN+rVV10's value. RPBE, without dispersion, has the same sign as r²SCAN+rVV10.", "zero_point_term_to_add_eV": {"r²SCAN+rVV10": -0.02}}], "notes": ["A separate search over sites and conformers found no product of this equation alone that lies more than 0.05 eV below this path's.", "In rev-vdW-DF2 the atoms' moments differ much from r²SCAN+rVV10's in the surface before the step, the path's end and the adsorbed complex.", "In RPBE the atoms' moments differ much from r²SCAN+rVV10's in the surface before the step, the path's end and the adsorbed complex."], "states": {"about": "All of these are r²SCAN+rVV10's, unless a key names another method. An atom's number is its place in the cell, and a bonded neighbour is any atom within about 1.3 times the sum of the covalent radii, which at a saddle can be a mere contact. Energies count from the surface before the step, with any arriving gas far away. Atoms' moments are Hirshfeld's. Where a molecule has no bound empty level, its LUMO is a state of its box. A d band's centre is taken from 10 eV below the Fermi level to 5 eV above. The dipole is the whole cell's, and is positive where its positive end is on top.", "in_order": [{"state": "the surface before the step", "is": "a minimum", "bonded_neighbours_Å": {"Ru57": "8 Ru at 2.60 to 2.70"}, "bader_charges_e": {"Ru57": -0.05}, "moments_muB": {"cell": 0.0, "Ru57": -0.77}, "work_function_eV": 4.86, "d_band_centres_from_the_fermi_level_eV": {"Ru57": -1.68}, "cell's_moment_by_method_muB": {"r²SCAN+rVV10": 0.0, "rev-vdW-DF2": 0.0, "RPBE": 0.0}, "dipole_e_Å": 0.01}, {"state": "the arriving gas", "is": "a molecule of CCl₄", "lengths_Å": {"Cl66–C65": 1.77}, "bonded_neighbours_Å": {"C65": "Cl67 1.77, Cl68 1.77, Cl66 1.77, Cl69 1.77", "Cl66": "C65 1.77"}, "bader_charges_e": {"C65": 0.54, "Cl66": -0.13}, "homo_lumo_gap_eV": {"r²SCAN+rVV10": 5.31}}, {"state": "the adsorbed complex", "is": "a minimum off the path, the lowest that was found with the gas whole, which may lie at another site", "energy_eV": -1.54, "lengths_Å": {"Cl66–C65": 1.92, "Cl66–Ru57": 2.34, "Cl68–Ru63": 2.35}, "bonded_neighbours_Å": {"Ru57": "Cl66 2.34, 8 Ru at 2.61 to 2.73", "Ru63": "Cl68 2.35, 8 Ru at 2.61 to 2.73", "C65": "Cl69 1.74, Cl67 1.74, Cl68 1.91, Cl66 1.92", "Cl66": "C65 1.92, Ru57 2.34", "Cl68": "C65 1.91, Ru63 2.35"}, "bader_charges_e": {"Ru57": 0.08, "Ru63": 0.07, "C65": 0.42, "Cl66": -0.22, "Cl68": -0.22, "sum over the atoms from the gas": -0.27}, "moments_muB": {"cell": 0.02, "Ru57": -0.31, "Ru63": 0.32, "C65": 0.0, "Cl66": -0.01, "Cl68": 0.01}, "work_function_eV": 4.32, "dipole_e_Å": 0.28, "other_bonds_since_the_reactants": "Ru63–Cl68 formed"}, {"state": "the path's start", "is": "no minimum, but the point from which DFT's free relaxation began, as the potential's search placed it", "energy_eV": -0.25, "lengths_Å": {"Cl66–C65": 1.78, "Ru57–Cl66": 3.81}}, {"state": "the path's end", "is": "a minimum", "energy_eV": -8.61, "lengths_Å": {"Cl66–C65": 4.26, "Ru57–Cl66": 2.39}, "bonded_neighbours_Å": {"Ru57": "Cl66 2.39, 8 Ru at 2.60 to 2.78", "C65": "Cl67 1.70, Ru52 2.01, Ru60 2.02, Ru58 2.06", "Cl66": "Ru59 2.39, Ru57 2.39"}, "bader_charges_e": {"Ru57": 0.16, "C65": -0.35, "Cl66": -0.47, "sum over the atoms from the gas": -1.9}, "moments_muB": {"cell": 0.12, "Ru57": -0.53, "C65": 0.0, "Cl66": 0.0}, "work_function_eV": 5.36, "dipole_e_Å": -0.24, "other_bonds_since_the_reactants": "Ru52–C65, Ru58–C65, Ru58–Cl69, Ru59–Cl66, Ru60–C65, Ru61–Cl68, Ru63–Cl68 and Ru64–Cl69 formed, and C65–Cl68 and C65–Cl69 parted"}]}, "structures": {"about": "Positions in Å of the reacting groups and the atoms that hold them, with the vacuum along +z. The minima and saddles are r²SCAN+rVV10's. The slab is periodic in its plane, so two bonded atoms may be printed a cell apart.", "the path's start": "Ru52 4.04 9.56 13.01; Ru57 5.39 7.44 13.70; Ru58 2.70 11.69 13.70; Ru59 8.09 7.44 13.70; Ru60 5.39 11.69 13.69; Ru61 0.00 7.44 13.70; Ru63 2.70 7.44 13.70; Ru64 0.00 11.69 13.70; C65 5.29 8.66 18.96; Cl66 5.64 7.71 17.49; Cl67 5.48 7.63 20.39; Cl68 3.63 9.28 18.88; Cl69 6.42 10.02 19.06", "the path's end": "Ru52 4.05 9.55 13.02; Ru57 5.44 7.43 13.75; Ru58 2.72 11.69 13.80; Ru59 8.07 7.44 13.74; Ru60 5.37 11.72 13.72; Ru61 0.02 7.42 13.74; Ru63 2.66 7.42 13.76; Ru64 -0.01 11.69 13.73; C65 4.12 10.54 14.77; Cl66 6.77 7.35 15.73; Cl67 4.22 10.06 16.40; Cl68 1.33 7.57 15.73; Cl69 1.24 11.87 15.72"}, "notes_on_the_results": {"doubts": ["In r²SCAN+rVV10 this slab is slightly lower with weak magnetic moments, which are probably an artefact of the functional.", "By the path's end, C65–Cl68 and C65–Cl69 parted too. The search didn't ask for that, and the energies include it.", "The program warned of the electronic state or energy of the path's end (unconfirmed state)."]}, "run_times": ["search for the step's paths with the learned potential PET-MAD and D3(BJ) (69 atoms): 1,682 s on 16 vCPUs (AMD EPYC).", "starts for a second search with the learned potential PET-MAD and D3(BJ) (69 atoms): 276 s on 8 vCPUs (AMD EPYC).", "searches for saddles and their ends with a learned potential, and not DFT (69 atoms): 56 s on one shared H100.", "single points on a second search's paths with the learned potential PET-MAD and D3(BJ) (69 atoms): 42 s on 4 vCPUs (AMD EPYC).", "r²SCAN+rVV10 relaxation, with the learned potential PET-MAD choosing the steps, 16 runs (64 to 69 atoms): 170 to 5,119 s each on 16 vCPUs (AMD EPYC, AMD EPYC 9755, Intel Xeon 6975P-C, Intel Xeon Platinum 8488C).", "r²SCAN+rVV10 single point, with a search for lower electronic states, 18 runs (64 to 69 atoms): 1,335 to 6,314 s each on 16 vCPUs (AMD EPYC, AMD EPYC 9755, Intel Xeon, Intel Xeon Platinum 8488C).", "r²SCAN+rVV10 relaxation of a molecule in the DFT code, with the learned potential PET-MAD choosing the steps (5 atoms): 13 s on 8 vCPUs (AMD EPYC).", "r²SCAN+rVV10 single point of a molecule in the DFT code, with a search for lower electronic states (5 atoms): 16 s on 8 vCPUs (AMD EPYC).", "r²SCAN+rVV10 search for saddles and their ends in the DFT code, with the learned potential PET-MAD choosing the steps (69 atoms): 5,544 s on 16 vCPUs (AMD EPYC).", "rev-vdW-DF2 single point of a molecule in the DFT code, with a search for lower electronic states (5 atoms): 15 s on 8 vCPUs (AMD EPYC).", "RPBE single point of a molecule in the DFT code, with a search for lower electronic states (5 atoms): 16 s on 8 vCPUs (Intel Xeon).", "rev-vdW-DF2 single point, with a search for lower electronic states (64 atoms): 676 s on 16 vCPUs (Intel Xeon).", "RPBE single point, with a search for lower electronic states (64 atoms): 655 s on 16 vCPUs (Intel Xeon).", "rev-vdW-DF2 single points on 2 structures in the DFT code, with a search for lower electronic states (69 atoms): 1,729 s on 16 vCPUs (Intel Xeon).", "RPBE single points on 2 structures in the DFT code, with a search for lower electronic states (69 atoms): 683 s on 16 vCPUs (AMD EPYC).", "r²SCAN+rVV10 force constants by finite differences in the DFT code, 3 runs (64 to 69 atoms): 1,094 to 6,081 s each on 16 vCPUs (AMD EPYC, Intel Xeon).", "r²SCAN+rVV10 force constants by finite differences in the DFT code (5 atoms): 65 s on 8 vCPUs (AMD EPYC)."]}